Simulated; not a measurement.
{"formula": "Cu2CrSiS4", "space_group": "I-42m", "property": "refractive index and optical absorption", "method": {"name": "r²SCAN by independent particles, moved to HSE06's gap, without excitons, local fields, phonons or spin–orbit coupling", "program": "dft", "known_error": "We have no test on magnets, and in our tests on 54 other crystals with direct gaps over 1.2 eV, it missed the refractive index measured below the gap by 3% on average."}, "notes": ["HSE06 can open a false gap in a magnetic chalcogenide, pnictide or intermetallic compound of V, Cr, Fe, Co or Ni that is really a metal, or make a real gap far too wide: in one of our tests three times the measured one.", "The onsets share the error of HSE06's gap. In our tests on 44 magnetic insulators of 3d metals, HSE06 missed the measured gap, mostly an edge of absorption, by 0.7 eV on average, and was usually too wide.", "The remaining notes are on the crystal's structure and ground state.", "r²SCAN can choose the wrong magnetic order, or give one to a crystal that really has none."], "caution": "Some of these results are doubtful; see the notes after them.", "values": {"refractive_index_at_long_wavelengths": 2.71, "electronic_permittivity": 7.32, "refractive_index_at_589_nm": 2.71, "refractive_index_at_589_nm_by_polarisation": {"across c": 2.48, "along c": 3.13}, "birefringence_at_long_wavelengths": 0.095, "birefringence_at_589_nm": 0.921, "abbe_number": null, "onset_of_direct_absorption_at_1_per_μm_eV": 1.68, "onset_above_band_gap_eV": 0.2, "onset_of_direct_absorption_at_10_per_μm_eV": 1.88, "direct_absorption_at_589_nm_per_μm": 7.3, "efficiency_of_an_ideal_solar_cell_0.5_μm_thick_by_direct_absorption_percent": 24.9}, "structure": {"cell": {"a": 5.429, "c": 9.885}, "sites": [["Cu", "4d", 0, 0.5, 0.25], ["Cr", "2a", 0, 0, 0], ["Si", "2b", 0, 0, 0.5], ["S", "8i", 0.2285, 0.2285, 0.377]], "relaxed_in": "r²SCAN", "starting_structure": "a calculated one from the Alexandria database"}, "ground_state": {"method": "r²SCAN", "program": "dft", "energy_above_hull_meV_per_atom": 63, "magnetic_order": "antiferromagnetic"}, "notes_on_the_results": {"notes": ["Every transition is moved up by 1.29 eV, which makes the least direct gap 1.68 eV, as in HSE06. The band gap in HSE06 is 1.48 eV, and without phonons nothing is absorbed between the two.", "The transition across r²SCAN's least direct gap is weak: its Kane energy 2|p|²/m is 0.08 eV, as a mean over polarisations (0.12 across c and 0.00 along c). The first transition at that point whose mean Kane energy is 1 eV or more lies 2.44 eV higher.", "Some polarisation reaches 1 per μm at 1.68 eV, and at 1.82 eV all of them do, a spread of 0.15 eV. By axis, it is first reached at 1.68 eV across c and 1.82 eV along c.", "Up to 9 eV, the mean ε₂, smoothed by 0.1 eV, has peaks of 3.6 at 1.9 eV, 4.8 at 2.6 eV and 8.8 at 5.7 eV.", "Light of 589 nm lies above the direct gap, so the index there is the real part of a complex one, which we haven't tested and which can change fast with the wavelength. The mean index doesn't rise from 656 nm to 486, where it is 3.19 and 2.72, so it has no Abbe number.", "Sunlight (AM1.5G) offers 29.6 mA/cm² above the band gap of 1.48 eV, of which a film 500 nm thick on a mirror, with no reflection at its front, absorbs 23.0 by direct transitions. With only the radiative loss of a perfect absorber with that gap, a film's efficiency would be 24.9%. That is as uncertain as the absorption near the edge.", "The shift exceeds the gap that it corrects, so the strength of the absorption near the edge is uncertain. Where that absorption is strong, the index is uncertain too, even at long wavelengths. In a magnet one shift for all transitions is crude, and those within an ion's own shell, which colour many such crystals, are missing.", "The order of its spins splits polarisations that the given structure makes alike, so the spread of the onsets is unsure, and the birefringence may owe something to that order.", "The remaining notes are on the crystal's structure and ground state.", "Calculated moments can open a gap as narrow as this crystal's in one that is really a metal, as r²SCAN's do in TaSe₂, though a real gap may also be wider."]}, "run_times": {"this_property": ["HSE06 single point with band energies (16 atoms, 32 k-points, bands at 4 k-points, spin-polarised): 67 s on 16 vCPUs (Intel Xeon).", "r²SCAN single point with independent-particle optics (16 atoms, 300 k-points, 150-point k-mesh for the optics, 148 bands, k·p interpolation between the k-points, spin-polarised): 70 s on 16 vCPUs (AMD EPYC).", "r²SCAN single point with independent-particle optics (16 atoms, 300 k-points, 1 k-point for the optics, 30 empty bands, spin-polarised): 44 s on 16 vCPUs (AMD EPYC).", "Together these used 48 vCPU-minutes."]}}